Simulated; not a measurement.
{"film": "amorphous In–Ga–Zn oxide (In:Ga:Zn = 5:1:6)", "defect": "an oxygen vacancy", "series": "Oxygen vacancies in amorphous In–Ga–Zn oxide (In:Ga:Zn = 5:1:6), from site to site", "method": "Plane-wave PAW DFT in our DFT code, at the one k-point (¼, ¼, ¼) and at the film's own fixed lattice. r²SCAN found the structures, with the middle of a smooth cutoff at 330 eV in the searches and then at 540 eV. HSE06, DD-PBE0 and HISS are single points at those structures, at 510 eV. DD-PBE0 has 1/ε∞ = 0.256 of exact exchange, by the film's calculated ε∞, and HISS is a double range-separated hybrid. An even number of electrons was relaxed without spin, and then tested for a lower magnetic state in r²SCAN, but in the hybrids only at saddles with a narrow gap. \"HSE06, relaxed\" is no single point, but has each structure converged again in HSE06. At each charge DFT relaxed starting structures about the site, and for a full shell that stayed there a learned potential proposed more. The lowest form at the site was taken, which needn't be the lowest in the cell. Where hops were searched, it then settled, step by step, into any lower minimum that it reaches with its electrons kept, either over less than 0.2 eV or, if that minimum is no hop away, by a way no higher than its lowest hop. Values are for the settled form unless they say otherwise. A vacancy lies at that O site of the perfect film which is left over when all O are matched to those by the least movement, so it can move while trapped electrons stay on some of the same metals. An ionised one often settles at another site, and its main level then includes that move. Annealing, which wasn't done, would let an ionised one find lower sites and the glass close up further about it, and so raise its levels. A formation energy has the Fermi level at the conduction edge, counts O from ½O₂ and H from ½H₂ at rest, and has Kumagai and Oba's correction for a charge's images. A level (q/q′) is the Fermi level at which those charges tie. Levels are counted from the same method's conduction edge in the perfect cell, with its atoms at rest, so a negative one is in the gap and a positive one in the band. That edge is at Γ, from a 2×2×2 mesh. Electrons that spread over more than a quarter of the atoms are the band's, and give no value. Atoms' shares and charges, lengths and harmonic wavenumbers are r²SCAN's. A free energy adds the ideal gas and three modes for each atom that comes or goes, and no other change in the film's vibrations or edges. To see whether the glass itself had relaxed, each full shell's form was undone, with any missing O put back in the best of up to 25 holes. A form one hop away wasn't, and may include such a gain. It's the end of one of the lowest few hops, and others may end lower. In, Ga and Zn count as bonded to O within 2.65, 2.35 and 2.5 Å, and to H within 2.45, 2.2 and 2.25. A bond to O is broken or made if it passes that by 0.15 Å on both sides. Coordinates are in Å from the O, the vacant site, the H or the middle of two H.", "film's_making": "The film is modelled by 7 cubic, periodic and stoichiometric cells of 162 atoms, with no surface and no hydrogen of their own. A learned potential cooled each from a melt, at 10 K/ps from 1,900 to 700 K, at no pressure. 1 more of this film's cells was dropped for beginning to crystallise. r²SCAN relaxed the cells to zero pressure, though a cube keeps a shear stress of about 1 GPa, and aged them: it put a vacancy (neutral, and +2) or a proton at each O, or a hydride beside each metal atom, relaxed, undid that and relaxed again, and kept any form that was over 0.04 eV lower with no O–O or metal–metal bond. A wider search can still find lower ones. A sputtered or ALD film isn't made so, and its structure may differ.", "known_errors": "At 34 sites r²SCAN's search was repeated with twice the effort and another seed. Of their 60 forms, 49 kept their energy within 0.05 eV. Seven came out lower, by up to 0.4 eV (about 30% of r²SCAN's gap), and four higher, by up to 0.75. Forms in five compositions were relaxed again in cells eight times as large, in r²SCAN at the lower cutoff and with no new search. Some bare vacancies then gave their electrons to the band, and fell by 0.4 to 1.5 eV (30% of r²SCAN's gap or more), so the small cell can hold forms that a film wouldn't. They were all three neutral ones whose filled level lay within 0.3 eV of the conduction edge, three of 13 from there to 0.7, and seven of nine at +1 within 0.6, but none of 13 deeper forms. With electrons kept at the defect, 39 levels moved by 0.05 eV (root mean square; 4% of that gap), and 81 formation energies by 0.06, but 20 others, in which more than five atoms move over 0.5 Å, by 0.18 (15%). At the same structures, 16 r²SCAN levels differed in VASP by 0.04 eV, and 40 formation energies by 0.07 (root mean squares; 3 and 5% of the gap). From each method's conduction edge, 29 levels lay on average 0.57 eV higher in r²SCAN than in the RPA with G₀W₀'s edge, and 0.40 higher in HSE06 (19 and 14% of G₀W₀'s gap). DD-PBE0's and HISS's differed from the RPA's by 2 and 5% of it (root mean squares), though their gaps are 17% wider. Where the ionised vacancy barely stays at its site, how far it settles depends on the search. ", "lab_check": "We found no measured thermodynamic level or formation energy of this defect in an amorphous film, so those and their trends with composition are unchecked. In crystalline ZnO, each method makes the vacancy deep, with no stable +1 charge, as is observed. Its filled level's depth there was 32% (1.0 eV) less than its absorption peak's energy in HSE06, which misses our bar of 0.8 eV, and 9 to 11% less in DD-PBE0 and HISS. With no bar set, 53 neutral vacancies' filled levels in amorphous InGaZnO₄ were compared with the mean optical depths of states in two sorts of transistor, which were put down to vacancies only by comparison with DFT. On average HSE06's were 17 and 31% too shallow, DD-PBE0's 36 and 13% too deep, and HISS's within 15%. HSE06's gap of amorphous InGaZnO₄ is 21% under measured ones, and DD-PBE0's and HISS's are 8 to 9% over.", "cell": {"atoms": "In30 Ga6 Zn36 O90", "side_Å": 12.78, "film's_density_g/cm³": 6.14}, "site": "cell 3, site 131 (In3Zn), an O that was chosen at random, apart from its cell's others, but its defect then led to a lower form of the cell, in which it needn't be a typical one", "that_O_in_the_perfect_film": {"its_metals_(and_how_many_O_each_has)": "Zn at 1.95 Å (4 O), In at 2.14 Å (6 O), In at 2.21 Å (5 O), In at 2.26 Å (6 O)", "Bader_charge_e": -1.29, "electron's_potential_energy_over_the_mean_at_O_eV": -0.23, "atoms_within_3.5_Å_xyz": "O 0.00 0.00 0.00; Zn 1.39 -0.74 -1.15; In -1.98 0.01 -0.83; In 0.07 -0.74 2.08; In -0.01 2.21 0.46; O 0.43 1.42 2.33; O -2.15 1.72 0.44; O 0.60 -2.62 -1.47; O -2.30 -2.06 -0.07; O 1.10 0.21 -2.94; O 2.33 2.05 0.51; O 0.47 -2.76 1.58; Zn -0.71 -3.20 0.04; O 0.39 2.90 -1.48; O -2.03 -0.80 2.53; O 3.19 -0.93 -0.57; O -1.77 -1.05 -2.73"}, "cell's_gap_eV": {"r²SCAN": 1.08, "HSE06": 2.17, "DD-PBE0": 2.91, "HISS": 3.05, "HSE06, relaxed": 2.19}, "calculated_static_permittivity_in_the_correction": 13.6, "charges": [{"charge": "+2", "starting_structures": "29, of which 2 went to another place or bonding", "film's_change": {"furthest_move": "Zn by 0.78 Å", "move_over_0.5_Å": "1 Zn and 1 In", "bonds_broken": "1 In–O", "bonds_made": "1 In–O and 1 Zn–O"}, "atoms_within_3.5_Å_xyz": "In 0.01 2.37 0.59; In -2.22 0.19 -1.05; O 0.39 1.14 2.24; O -1.99 1.60 0.42; Zn 1.81 -1.08 -1.69; In -0.10 -0.97 2.78; O -2.31 -1.87 -0.12; O 0.52 -2.54 -1.54; O 0.41 -2.58 1.53; O 2.22 2.01 0.49; Zn -0.72 -3.04 0.01; O 1.03 0.21 -2.98; O 0.29 2.83 -1.46; O 3.22 -1.04 -0.50; O -1.85 -0.98 -2.79", "formation_energy_eV": {"r²SCAN": 3.35, "HSE06": 3.48, "DD-PBE0": 4.15, "HISS": 4.46, "HSE06, relaxed": 3.53}, "of_which_the_images'_correction_in_r²SCAN_eV": 0.41, "a_lower_form_one_hop_away": {"hop": "the vacancy moves", "barrier_in_r²SCAN_eV": 0.31, "formation_energy_eV": {"r²SCAN": 1.91, "HSE06": 1.97, "DD-PBE0": 2.63, "HISS": 2.86, "HSE06, relaxed": 2.04}}}, {"charge": "+1", "starting_structures": "6, of which 6 gave electrons to the conduction band", "no_form": "r²SCAN found none here, and the hybrids weren't tried."}, {"charge": "0", "starting_structures": "35, of which 6 gave electrons to the conduction band", "trapped_electrons": {"of_the_highest_filled_level": "In with 3 O has 22% (and gains 0.80 e), Zn with 3 O has 14% (and gains 0.29 e)", "closest_of_those_metals": "In–Zn at 2.72 Å, against 3.46 in the perfect film"}, "film's_change": {"furthest_move": "In by 0.72 Å", "move_over_0.5_Å": "2 In", "bonds_broken": "2 In–O", "bonds_made": "2 In–O"}, "atoms_within_3.5_Å_xyz": "In -1.35 -0.15 -0.74; Zn 1.30 -0.68 -1.12; In -0.02 2.29 0.52; O 0.40 1.18 2.27; O -2.08 1.65 0.39; In -0.07 -0.95 2.77; O 0.55 -2.59 -1.45; O -2.28 -2.02 -0.05; O 2.24 2.02 0.50; O 1.09 0.24 -2.96; O 0.44 -2.68 1.63; O 0.36 2.91 -1.48; O 3.10 -0.96 -0.52; Zn -0.71 -3.22 0.12; O -1.74 -1.04 -2.74; O -2.18 -0.81 2.60", "trapped_electrons'_Kohn–Sham_level_eV": {"r²SCAN": -0.46, "HSE06": -1.02, "DD-PBE0": -1.71, "HISS": -1.52, "HSE06, relaxed": -1.08}, "formation_energy_eV": {"r²SCAN": 4.08, "HSE06": 3.81, "DD-PBE0": 3.84, "HISS": 4.25, "HSE06, relaxed": 3.81}}], "level_(+2/0)_from_the_conduction_edge_eV": {"r²SCAN": 0.36, "HSE06": 0.16, "DD-PBE0": -0.16, "HISS": -0.11, "HSE06, relaxed": 0.14}, "that_level_with_the_lower_forms_one_hop_away_eV": {"r²SCAN": 1.08, "HSE06": 0.92, "DD-PBE0": 0.6, "HISS": 0.7, "HSE06, relaxed": 0.89}, "stable_charge_at_the_conduction_edge,_before_any_hop": {"r²SCAN": "+2", "HSE06": "+2", "DD-PBE0": "0", "HISS": "0", "HSE06, relaxed": "+2"}, "those_methods_agree_on_it": false, "notes": ["Adding this defect and undoing it lowered the cell by 0.66 eV in r²SCAN, so the search began again from the lower cell, in which the chosen O may have moved, and all values are counted from that.", "At charge 0, r²SCAN's search found a way under 0.2 eV high on which it gives electrons to the conduction band.", "In DD-PBE0 and HISS, the other charge is the stable one after that hop."], "note_on_the_runs": "A run of rough relaxations has up to four, with the time of all and the steps of the longest.", "run_times": ["rough r²SCAN relaxations of a search, in our DFT code, 92 runs (161 to 162 atoms): 34 to 798 s each on 8 vCPUs (AMD EPYC).", "relaxations with a learned potential, and not DFT, 6 runs (161 atoms): 6 to 11 s each on one shared H100.", "r²SCAN relaxation and single point, in our DFT code, 4 runs (161 to 162 atoms): 129 to 332 s each on 8 vCPUs (AMD EPYC).", "single points in HSE06, DD-PBE0, HISS, with the search for lower states, in our DFT code (161 atoms): 41 s on one H100.", "HSE06 relaxation and single point, in our DFT code (161 atoms): 25 s on one H100.", "rough r²SCAN relaxations of a search, in our DFT code, 6 runs (161 atoms): 108 to 562 s each on 4 vCPUs (AMD EPYC, Intel Xeon).", "single points in HSE06, DD-PBE0, HISS, with the search for lower states, in our DFT code, 2 runs (161 to 162 atoms): 631 to 2,133 s each on 16 vCPUs (AMD EPYC, Intel Xeon).", "HSE06 relaxation and single point, in our DFT code, 2 runs (161 to 162 atoms): 1,155 to 1,272 s each on 16 vCPUs (Intel Xeon).", "the molecule O₂ in each method, in our DFT code (2 atoms): 66 s on one H200.", "r²SCAN force constants by finite differences, in our DFT code (162 atoms): 198 s on 8 vCPUs (AMD EPYC).", "single points in r²SCAN, HSE06, DD-PBE0, HISS, with the search for lower states, in our DFT code (162 atoms): 2,107 s on 32 vCPUs (AMD EPYC).", "single points in HSE06, with the search for lower states, in our DFT code (162 atoms): 37 s on one H100.", "r²SCAN relaxation and single point, in our DFT code (162 atoms): 16 s on one H200."]}